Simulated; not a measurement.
{"material": "amorphous SiO₂/largely crystalline HfO₂ with an oxide layer of 75% Lu and 25% Ho", "family": "dipole layers between amorphous silica and largely crystalline hafnia", "design": {"dopant": "Ho", "codopant": "Lu", "share": 75}, "added_cations_1e14_per_cm2": {"Ho": 1.81, "Lu": 5.44}, "method": "Learned potentials made this structure. NEP89 quenched the two films, and PET-MAD relaxed them, and then, with every mass set to 25 u, melted the middle of the stack at 5000 K, held it at 3200 K for 4.5 ps, cooled it to 1400 K in 9 ps and then to 100 K, and relaxed it. r²SCAN in our DFT code at 500 eV (PAW, Γ point, dipole correction) then relaxed it for up to 12 steps, towards 0.12 eV/Å. Atoms tagged 0 stayed where the potentials put them, and those tagged 2 moved as one body. The undoped stacks' and crystalline oxides' values were calculated beforehand in our DFT code, with the same PAW files. A threshold shift is the vacuum step of a blank, which is the same stack with a layer of HfO₂, less this stack's. The learned potential is poor for open 4f shells, so it melted Y in place of Ho, and only the DFT relaxation tells the two apart. There Ho is trivalent, with its 4f electrons held in the core, so their levels are left out of the gap.", "check_against_measurements": "This method missed its check: for six elements, differences between mean shifts were 0.32 V off, where 0.25 was allowed and predicting no change gives 0.44. That supports a large change's direction, and not its size. The other quantities are unchecked. No measured shift was compared for Ho. No measured shift was compared for Lu.", "limits": "There is no silicon channel, gate metal or fixed charge, and the layer was put at the interface by hand. The potentials have no explicit long-range electrostatics. PET-MAD's energies favour large dipoles more than r²SCAN's do, so it probably exaggerates differences between layers. The slab's free faces can set its gap. The melt's height is fixed by an assumed volume for each oxide, which the added thickness mostly repeats.", "note": "This is one small glass. Its step scatters from glass to glass by 0.6 to 1.2 V, depending on the layer, so only the mean of many is a prediction. A state's shares are as our DFT code divides it among the atoms, and another division would give other shares.", "caution": "Some of these results are doubtful; see the notes after them.", "zero_of_the_shifts": "The blank only adds HfO₂ to HfO₂, which should shift nothing, yet its vacuum step lies 0.26 ± 0.05 V from that of the stack with no layer, for an unknown cause. So the zero of these shifts is unsure by about that much, and those from the blank were mostly more negative than the measured ones. This layer's mean shift is negative from the blank and positive from the stack with no layer, so the calculation doesn't show which way it moves a threshold.", "threshold_shift_of_all_cells_V": {"mean": -0.136, "standard_error": 0.077, "cells": 128, "mean_from_the_stack_with_no_layer": 0.129}, "r2SCAN": {"vacuum_step_hafnia_less_silica_eV": -1.553, "slab_gap_eV": 3.974, "highest_filled_state_shares": {"Si": 0.02, "O": 0.91, "Hf": 0.01, "Lu": 0.05, "Ho": 0.01}, "lowest_empty_state_shares": {"Si": 0.0, "O": 0.4, "Hf": 0.6, "Lu": 0.0, "Ho": 0.0}, "threshold_shift_V": -0.048, "largest_force_left_eV_per_angstrom": 0.098, "dopants": {"Ho": {"effective_coordination_number": 5.06, "oxygen_bond_angstrom": 2.248, "share_of_its_oxygens_on_Si": 0.22, "share_of_its_oxygens_on_Hf": 0.67}, "Lu": {"effective_coordination_number": 4.77, "oxygen_bond_angstrom": 2.201, "share_of_its_oxygens_on_Si": 0.35, "share_of_its_oxygens_on_Hf": 0.52}}, "Si_O_Si_bridges": 44, "oxygens_on_one_Si": 8, "O_O_bonds": 0}, "structure_from_the_learned_potentials": {"cell_angstrom": [10.5, 10.5, 29.0], "elements": "Si Si Si Si O Si O O O O O O O O Si O Si O O O O Si Si O Si O Si Si O Si O Si O O Si O O Si Si O Si O O O Si O Si O O O O O O O O Si O O O Si O O O O O O Si O O O Si O O O O Hf Hf Hf O O Hf O Hf O Hf O O Hf O O Hf Hf O O Hf Hf O O Hf Hf O O O O Hf O O Hf O Hf O O Hf O O O O O O O Hf O O O O Hf Hf O O O O O Hf Hf O O O O O O O O Hf Hf O Lu O Lu Lu O Lu Lu Ho O O Ho O Lu O O O O O O", "tags": "10110101010010101001100110010000001010010001110011011111001011010101111012222222211112211112212111111122111221212121221211121121221112221212222211111111111111111111", "positions_angstrom": [[5.294, 9.842, 11.622], [0.029, 0.477, 6.171], [3.985, 1.928, 11.571], [1.382, 1.178, 9.886], [0.359, 4.674, 5.531], [9.267, 2.66, 11.07], [9.82, 3.483, 7.554], [8.455, 1.326, 11.529], [0.684, 6.24, 7.741], [6.911, 9.719, 11.727], [0.181, 1.954, 5.519], [3.672, 9.9, 7.823], [0.706, 5.385, 15.362], [10.15, 7.222, 5.542], [4.374, 3.902, 9.474], [7.643, 7.976, 5.62], [10.343, 6.079, 9.104], [6.54, 6.491, 7.418], [8.519, 3.264, 5.251], [4.732, 10.095, 10.15], [0.172, 7.437, 9.977], [5.299, 6.483, 8.43], [2.772, 0.63, 7.221], [1.369, 4.418, 12.531], [8.338, 10.269, 11.226], [7.267, 3.893, 7.473], [9.726, 9.904, 8.692], [1.723, 4.802, 11.018], [4.418, 3.445, 7.922], [9.18, 8.419, 6.047], [9.658, 9.838, 5.371], [4.358, 3.107, 6.352], [4.987, 6.878, 5.34], [2.139, 1.494, 8.449], [8.716, 8.644, 15.282], [1.559, 10.446, 6.379], [4.785, 8.856, 12.752], [0.732, 6.16, 6.111], [6.57, 6.749, 5.83], [5.105, 7.928, 9.079], [3.713, 6.039, 6.002], [9.44, 8.628, 7.666], [3.912, 6.239, 7.606], [4.872, 2.677, 10.413], [3.972, 9.074, 9.177], [2.296, 6.357, 11.25], [8.556, 4.02, 8.428], [9.779, 0.637, 7.615], [4.999, 0.836, 12.281], [0.586, 10.322, 13.981], [2.232, 6.563, 5.61], [0.252, 2.186, 10.464], [5.292, 5.27, 9.533], [9.497, 9.469, 11.962], [8.414, 3.206, 9.788], [0.032, 9.11, 13.136], [7.074, 5.351, 5.18], [8.817, 5.601, 8.751], [9.259, 3.628, 12.324], [9.993, 3.36, 5.942], [0.43, 4.9, 10.044], [2.616, 1.208, 10.977], [3.708, 4.437, 5.654], [0.578, 10.23, 9.61], [3.584, 1.677, 6.263], [9.879, 9.06, 16.373], [7.146, 3.866, 5.848], [2.877, 4.127, 10.092], [2.624, 8.539, 9.895], [8.441, 9.953, 9.641], [1.553, 7.754, 10.807], [5.812, 2.971, 5.618], [0.483, 2.566, 19.943], [0.687, 6.599, 23.767], [7.69, 6.599, 23.76], [4.19, 10.48, 22.29], [5.939, 2.645, 23.39], [7.69, 10.482, 22.291], [5.939, 4.115, 21.997], [9.442, 6.644, 21.805], [9.439, 2.644, 23.397], [1.854, 2.674, 15.408], [5.631, 7.572, 19.516], [5.581, 6.528, 17.784], [2.303, 9.423, 19.232], [5.941, 6.643, 21.804], [9.44, 4.115, 22.006], [3.702, 3.041, 14.768], [0.858, 7.83, 19.164], [5.463, 9.416, 18.746], [7.615, 5.819, 16.982], [7.69, 5.23, 22.287], [7.686, 3.792, 23.817], [2.389, 6.167, 17.528], [0.69, 5.232, 22.293], [9.767, 4.084, 19.297], [4.6, 2.551, 19.633], [8.134, 4.497, 15.654], [1.809, 4.26, 16.782], [2.51, 2.105, 19.764], [9.397, 6.15, 17.936], [4.978, 9.079, 15.799], [2.436, 1.396, 21.808], [2.438, 9.368, 22.006], [9.521, 1.014, 19.61], [0.754, 10.453, 20.159], [4.705, 1.314, 15.18], [0.688, 10.482, 22.293], [5.941, 1.392, 21.807], [4.837, 4.159, 18.497], [2.436, 6.646, 21.809], [0.554, 5.461, 20.209], [4.19, 5.231, 22.289], [3.502, 5.133, 14.842], [4.191, 6.597, 23.763], [2.178, 7.679, 15.108], [9.438, 9.367, 22.001], [4.19, 3.79, 23.816], [6.686, 4.144, 17.808], [5.94, 9.364, 22.0], [5.862, 0.748, 19.603], [6.1, 1.279, 17.726], [8.245, 5.345, 20.102], [0.689, 1.35, 23.768], [3.692, 2.915, 12.801], [9.324, 7.082, 19.767], [2.439, 2.644, 23.393], [7.722, 0.174, 20.188], [7.688, 9.041, 23.818], [0.686, 9.042, 23.818], [3.538, 7.882, 19.705], [3.869, 0.179, 20.207], [2.38, 6.169, 19.581], [2.438, 7.894, 23.394], [4.19, 9.039, 23.817], [0.69, 3.792, 23.82], [7.61, 7.928, 19.577], [7.69, 1.349, 23.767], [4.337, 5.505, 20.047], [4.189, 1.348, 23.762], [2.44, 4.117, 22.004], [9.439, 1.395, 21.811], [5.94, 7.893, 23.39], [9.438, 7.893, 23.391], [7.801, 9.86, 14.79], [3.886, 7.382, 16.259], [9.724, 8.016, 14.083], [2.036, 6.13, 13.714], [9.758, 3.924, 14.31], [2.504, 4.031, 18.91], [4.328, 0.163, 16.986], [5.797, 10.122, 14.24], [7.959, 2.394, 16.933], [1.222, 8.287, 12.314], [8.396, 2.668, 19.209], [0.325, 0.762, 15.882], [7.823, 7.408, 15.838], [0.741, 7.444, 16.621], [9.514, 0.869, 17.681], [0.038, 3.726, 17.498], [9.361, 2.115, 15.228], [2.451, 0.926, 18.173], [3.924, 3.599, 16.832], [2.651, 9.0, 17.325]]}, "structure_after_r2SCAN": {"cell_angstrom": [10.5, 10.5, 29.0], "elements": "Si Si Si Si O Si O O O O O O O O Si O Si O O O O Si Si O Si O Si Si O Si O Si O O Si O O Si Si O Si O O O Si O Si O O O O O O O O Si O O O Si O O O O O O Si O O O Si O O O O Hf Hf Hf O O Hf O Hf O Hf O O Hf O O Hf Hf O O Hf Hf O O Hf Hf O O O O Hf O O Hf O Hf O O Hf O O O O O O O Hf O O O O Hf Hf O O O O O Hf Hf O O O O O O O O Hf Hf O Lu O Lu Lu O Lu Lu Ho O O Ho O Lu O O O O O O", "tags": "10110101010010101001100110010000001010010001110011011111001011010101111012222222211112211112212111111122111221212121221211121121221112221212222211111111111111111111", "positions_angstrom": [[5.335, 9.827, 11.639], [0.029, 0.477, 6.171], [4.0, 1.908, 11.525], [1.393, 1.161, 9.878], [0.359, 4.674, 5.531], [9.305, 2.688, 11.053], [9.82, 3.483, 7.554], [8.497, 1.371, 11.563], [0.684, 6.24, 7.741], [6.978, 9.79, 11.794], [0.181, 1.954, 5.519], [3.672, 9.9, 7.823], [1.14, 5.571, 15.26], [10.15, 7.222, 5.542], [4.389, 3.896, 9.467], [7.643, 7.976, 5.62], [10.342, 6.079, 9.101], [6.54, 6.491, 7.418], [8.519, 3.264, 5.251], [4.79, 10.062, 10.157], [0.173, 7.447, 9.963], [5.299, 6.483, 8.43], [2.772, 0.63, 7.221], [1.442, 4.557, 12.544], [8.41, 10.311, 11.258], [7.267, 3.893, 7.473], [9.726, 9.904, 8.692], [1.758, 4.843, 10.993], [4.418, 3.445, 7.922], [9.18, 8.419, 6.047], [9.658, 9.838, 5.371], [4.358, 3.107, 6.352], [4.987, 6.878, 5.34], [2.139, 1.494, 8.449], [9.048, 8.854, 15.285], [1.559, 10.446, 6.379], [4.906, 8.844, 12.79], [0.732, 6.16, 6.111], [6.57, 6.749, 5.83], [5.141, 7.932, 9.064], [3.713, 6.039, 6.002], [9.44, 8.628, 7.666], [3.912, 6.239, 7.606], [4.89, 2.64, 10.359], [4.017, 9.081, 9.159], [2.358, 6.397, 11.138], [8.556, 4.02, 8.428], [9.779, 0.637, 7.615], [5.016, 0.836, 12.244], [0.85, 10.454, 13.861], [2.232, 6.563, 5.61], [0.273, 2.18, 10.443], [5.298, 5.269, 9.534], [9.598, 9.539, 11.977], [8.418, 3.199, 9.781], [0.234, 9.23, 13.08], [7.074, 5.351, 5.18], [8.817, 5.601, 8.751], [9.358, 3.707, 12.255], [9.993, 3.36, 5.942], [0.453, 4.911, 10.04], [2.632, 1.169, 10.957], [3.708, 4.437, 5.654], [0.591, 10.216, 9.593], [3.584, 1.677, 6.263], [10.246, 9.256, 16.335], [7.146, 3.866, 5.848], [2.894, 4.118, 10.094], [2.643, 8.552, 9.8], [8.464, 9.973, 9.672], [1.585, 7.787, 10.722], [5.812, 2.971, 5.618], [0.881, 2.765, 19.803], [1.092, 6.81, 23.601], [8.095, 6.809, 23.594], [4.595, 10.69, 22.123], [6.344, 2.855, 23.224], [8.094, 10.692, 22.125], [6.344, 4.326, 21.831], [9.847, 6.854, 21.638], [9.844, 2.855, 23.23], [2.218, 2.833, 15.33], [6.025, 7.787, 19.363], [5.935, 6.703, 17.655], [2.71, 9.625, 19.069], [6.346, 6.853, 21.638], [9.845, 4.326, 21.84], [4.049, 3.221, 14.627], [1.274, 8.031, 19.023], [5.881, 9.63, 18.613], [8.013, 6.012, 16.895], [8.095, 5.44, 22.121], [8.09, 4.003, 23.651], [2.792, 6.36, 17.368], [1.095, 5.442, 22.126], [10.152, 4.274, 19.182], [5.0, 2.763, 19.438], [8.588, 4.742, 15.561], [2.146, 4.419, 16.681], [2.914, 2.301, 19.606], [9.824, 6.332, 17.799], [5.382, 9.316, 15.692], [2.841, 1.606, 21.641], [2.843, 9.578, 21.84], [9.928, 1.217, 19.441], [1.164, 10.664, 19.998], [5.122, 1.543, 15.038], [1.092, 10.693, 22.127], [6.346, 1.603, 21.641], [5.215, 4.39, 18.316], [2.841, 6.857, 21.643], [0.953, 5.668, 20.05], [4.594, 5.441, 22.122], [3.986, 5.286, 14.536], [4.596, 6.807, 23.596], [2.576, 7.841, 14.94], [9.843, 9.577, 21.835], [4.595, 4.0, 23.649], [7.066, 4.324, 17.652], [6.345, 9.575, 21.834], [6.286, 0.965, 19.43], [6.542, 1.482, 17.559], [8.64, 5.546, 19.949], [1.094, 1.56, 23.601], [3.714, 2.948, 12.703], [9.751, 7.29, 19.6], [2.844, 2.854, 23.227], [8.136, 0.375, 20.029], [8.093, 9.251, 23.651], [1.091, 9.252, 23.652], [3.943, 8.094, 19.564], [4.26, 0.396, 20.032], [2.778, 6.38, 19.42], [2.843, 8.105, 23.228], [4.595, 9.25, 23.65], [1.094, 4.003, 23.654], [8.019, 8.094, 19.401], [8.094, 1.56, 23.6], [4.725, 5.7, 19.903], [4.594, 1.558, 23.596], [2.844, 4.327, 21.838], [9.844, 1.606, 21.644], [6.345, 8.103, 23.224], [9.843, 8.104, 23.224], [8.18, 10.077, 14.724], [4.302, 7.599, 16.09], [10.023, 8.141, 14.099], [2.445, 6.295, 13.574], [10.152, 4.124, 14.136], [2.884, 4.235, 18.768], [4.724, 0.411, 16.849], [6.178, 10.316, 14.109], [8.386, 2.62, 16.798], [1.363, 8.385, 12.21], [8.783, 2.861, 19.067], [0.691, 0.972, 15.736], [8.101, 7.666, 15.841], [1.131, 7.616, 16.445], [9.904, 1.091, 17.517], [0.384, 3.879, 17.371], [9.763, 2.328, 15.083], [2.832, 1.146, 18.0], [4.276, 3.838, 16.665], [3.074, 9.186, 17.172]]}, "notes_on_the_results": {"known_limit": "Where our DFT code holds a lanthanide's 4f shell in the core, it uses pslibrary's PAW files with an added f projector. That projector was set by agreement with VASP, so a repeat in VASP isn't wholly independent. "}, "run_times": ["melt and quench of 2 cells with the learned potential PET-MAD, 64 runs (164 atoms): 2,231 to 6,120 s each on 4 vCPUs (AMD EPYC, Intel Xeon).", "r²SCAN relaxation in our DFT code, 128 runs (164 atoms): 119 to 1,340 s each on 16 vCPUs (AMD EPYC, Intel Xeon).", "HSE06 single point in our DFT code, 4 runs (164 atoms): 562 to 1,025 s each on 16 vCPUs (AMD EPYC, Intel Xeon)."]}